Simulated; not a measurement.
{"material": "amorphous Ga₇₁Al₂₁Zn₈ oxide", "family": "amorphous oxide semiconductors", "design": {"base": "Ga", "second": "Al", "second_percent": 21, "third": "Zn", "third_percent": 8, "fourth": null, "fourth_percent": 0}, "nominal_atomic_percent": {"Al": 8.54, "Ga": 28.86, "O": 59.35, "Zn": 3.25}, "method": "One cell of this glass, which learned potentials quenched from the melt and DFT then relaxed. One cell's values scatter about the glass's. Springs kept the hot anions from pairing. So fast a quench leaves more disorder than a real glass has, and the composition may really crystallise or unmix. VASP then calculated the cells in r²SCAN+rVV10 at one k-point, without spin. A cell counts as relaxed if no force is over 0.15 eV/Å. A learned potential proposes how the ions follow a strain or a field, and directions in which it slides are pinned. That can leave one cell's modulus a fifth too high. The moduli are Voigt's averages, an upper bound. Neighbours are counted within 1.32 times the cation's usual distance to its three nearest anions, and their means are over the cations. The mean bond length averages each kind of bond's median. The formation energy is from the elements' crystals and molecules, whose runs had their own cutoff and k-meshes, with no correction. The electrons' responses are plain r²SCAN's. The spectrum is of independent electrons on a finer mesh, with the empty bands raised by HSE06's shift. Tauc's line is fitted where α is 30,000 to 200,000 per cm, and no gap is given where it ends well below the cells' lowest transitions. The index is at 633 nm, from ε∞ in a finite field, with that spectrum's dispersion.", "check_against_measurements": {"summary": "Against measurements on dense films and bulk glasses of oxides and oxynitrides, this method's mean error, and its root-mean-square error in a change, were: density 1% low and 5% (45 cases); Young's modulus 18% low and 21% (29 cases); index 1% high and 3% (34 cases); dielectric constant κ 3% low and 37% (76 cases); Tauc gap 13% low and 23% (31 cases, and 1 with no value). Over amorphous materials of all sorts, they were 1% high and 2% for 50 bond lengths, and 1% high and 13% for 53 coordination numbers. No formation energy or thermal conductivity was compared.", "properties": {"density": {"bar": "met", "least_change_taken_as_resolved": "12%"}, "Young's modulus": {"bar": "missed, with an error in a change of 21% (23% among films), against a bar of 11% and 64% for predicting no change", "least_change_taken_as_resolved": "26%"}, "refractive index": {"bar": "missed, with an error in a change of 4.1% among films, against a bar of 3.5% and 19% for predicting no change", "least_change_taken_as_resolved": "7%"}, "dielectric constant κ": {"bar": "missed, with an error in a change of 37% (45% among films), against a bar of 15% and 90% for predicting no change", "least_change_taken_as_resolved": "57%"}, "mean bond length": {"bar": "missed, with an error in a change of 2.7% among films, against a bar of 2% and 22% for predicting no change", "least_change_taken_as_resolved": "4%"}, "mean coordination number": {"bar": "missed, with an error in a change of 13% (15% among films), against a bar of 10% and 69% for predicting no change", "least_change_taken_as_resolved": "17%"}}}, "atoms_in_the_cell": {"Al": 8, "Ga": 30, "O": 60, "Zn": 3}, "density_g_per_cm3": 4.851, "youngs_modulus_gpa": 109.888, "mean_coordination": 4.512, "mean_bond_length_angstrom": 1.877, "formation_energy_ev_per_atom": -2.197, "bulk_modulus_gpa": 102.979, "shear_modulus_gpa": 41.556, "failures": [], "structure_from_the_learned_potential": {"cubic_cell_side_angstrom": 10.605, "positions_angstrom": {"Al": [[3.59, 3.185, 6.035], [0.442, 1.991, 6.009], [9.899, 9.643, 9.035], [7.517, 6.92, 5.539], [6.471, 10.351, 2.244], [5.527, 5.352, 7.344], [0.006, 1.132, 3.088], [2.503, 6.032, 3.875]], "Ga": [[0.621, 4.223, 2.408], [2.984, 2.25, 3.5], [9.263, 10.033, 5.745], [2.594, 6.059, 0.614], [9.528, 9.057, 2.646], [8.162, 6.065, 8.396], [10.193, 6.819, 0.432], [8.151, 3.508, 6.204], [8.366, 1.055, 0.665], [0.9, 8.267, 6.506], [5.905, 2.107, 4.26], [10.504, 5.049, 6.433], [4.614, 8.743, 0.57], [7.57, 8.412, 0.232], [9.162, 4.088, 0.293], [5.874, 7.18, 2.871], [7.875, 4.629, 3.361], [1.871, 9.191, 0.24], [1.796, 0.874, 8.595], [1.213, 3.969, 9.435], [4.358, 7.295, 5.531], [2.65, 5.966, 7.607], [6.048, 2.543, 0.101], [3.123, 0.067, 5.741], [10.344, 6.823, 4.002], [6.28, 9.621, 5.17], [5.805, 5.878, 0.067], [9.286, 1.965, 8.613], [3.495, 8.679, 8.142], [2.05, 9.305, 3.358]], "O": [[2.767, 5.116, 9.622], [0.778, 5.208, 3.921], [8.593, 5.862, 4.556], [4.169, 6.947, 3.685], [8.121, 1.967, 7.257], [1.853, 7.728, 7.97], [10.293, 0.842, 4.865], [8.885, 0.405, 9.597], [0.869, 10.213, 9.7], [2.223, 2.007, 6.04], [0.599, 4.906, 0.629], [8.042, 7.34, 7.144], [3.948, 4.374, 7.334], [3.29, 3.878, 4.459], [4.298, 7.029, 7.712], [0.462, 10.1, 2.52], [4.878, 1.887, 5.844], [4.744, 2.446, 2.83], [5.2, 4.146, 0.498], [8.083, 9.687, 1.655], [3.443, 9.262, 9.848], [8.984, 5.758, 10.068], [0.237, 1.416, 7.668], [6.101, 9.041, 10.08], [10.101, 3.42, 5.634], [9.237, 4.298, 2.144], [6.219, 5.299, 2.962], [6.382, 0.355, 3.861], [5.882, 6.269, 5.873], [7.458, 3.121, 4.418], [9.5, 8.7, 4.443], [6.499, 1.036, 1.075], [6.377, 5.671, 8.929], [1.205, 4.752, 7.688], [1.327, 7.414, 0.25], [8.977, 4.723, 7.446], [2.745, 5.12, 2.209], [10.173, 9.4, 7.284], [4.301, 6.859, 0.578], [2.994, 0.439, 3.913], [9.296, 1.529, 2.088], [9.681, 7.28, 2.164], [10.211, 3.106, 9.711], [2.75, 6.347, 5.694], [7.87, 2.81, 10.461], [6.972, 6.882, 1.118], [4.57, 9.202, 5.784], [6.838, 8.048, 4.302], [9.3, 8.333, 10.087], [1.784, 9.373, 5.333], [2.932, 9.357, 1.689], [6.459, 3.939, 6.854], [0.031, 6.783, 5.898], [3.012, 10.465, 7.596], [1.219, 2.455, 2.826], [5.241, 2.123, 9.141], [1.499, 7.521, 3.436], [5.487, 8.942, 2.201], [2.296, 2.421, 9.413], [7.56, 10.206, 6.25]], "Zn": [[6.161, 2.077, 7.489], [4.579, 4.389, 2.506], [3.929, 3.505, 9.251]]}}, "structure_relaxed_by_dft": {"cubic_cell_side_angstrom": 10.584, "positions_angstrom": {"Al": [[3.594, 3.179, 6.019], [0.441, 1.992, 5.988], [9.882, 9.629, 9.015], [7.509, 6.907, 5.531], [6.478, 10.319, 2.263], [5.508, 5.325, 7.326], [0.005, 1.138, 3.077], [2.493, 6.028, 3.879]], "Ga": [[0.655, 4.231, 2.396], [2.984, 2.244, 3.476], [9.251, 10.014, 5.743], [2.585, 6.065, 0.614], [9.528, 9.047, 2.625], [8.141, 6.06, 8.376], [10.177, 6.799, 0.427], [8.116, 3.488, 6.183], [8.339, 1.046, 0.662], [0.92, 8.257, 6.496], [5.891, 2.095, 4.247], [10.47, 5.039, 6.388], [4.605, 8.746, 0.564], [7.56, 8.391, 0.216], [9.112, 4.076, 0.294], [5.867, 7.16, 2.862], [7.873, 4.614, 3.351], [1.868, 9.198, 0.249], [1.796, 0.891, 8.592], [1.194, 3.982, 9.42], [4.356, 7.269, 5.541], [2.639, 5.954, 7.616], [5.992, 2.513, 0.131], [3.147, 0.094, 5.729], [10.321, 6.821, 3.999], [6.276, 9.6, 5.195], [5.79, 5.859, 0.063], [9.265, 1.963, 8.593], [3.524, 8.682, 8.116], [2.066, 9.291, 3.358]], "O": [[2.767, 5.142, 9.581], [0.775, 5.193, 3.94], [8.581, 5.844, 4.558], [4.16, 6.928, 3.682], [8.095, 1.945, 7.236], [1.872, 7.726, 7.97], [10.284, 0.836, 4.848], [8.857, 0.398, 9.572], [0.856, 10.218, 9.69], [2.214, 2.026, 6.002], [0.62, 4.921, 0.607], [8.026, 7.348, 7.132], [3.928, 4.361, 7.319], [3.323, 3.879, 4.436], [4.314, 7.013, 7.681], [0.481, 10.095, 2.494], [4.843, 1.839, 5.825], [4.747, 2.432, 2.795], [5.153, 4.135, 0.494], [8.073, 9.665, 1.639], [3.438, 9.272, 9.822], [8.958, 5.743, 10.041], [0.244, 1.433, 7.647], [6.087, 8.994, 10.013], [10.064, 3.401, 5.602], [9.242, 4.298, 2.138], [6.213, 5.279, 2.947], [6.397, 0.345, 3.877], [5.888, 6.227, 5.852], [7.446, 3.102, 4.394], [9.483, 8.691, 4.427], [6.464, 0.999, 1.078], [6.356, 5.637, 8.902], [1.172, 4.748, 7.674], [1.327, 7.422, 0.253], [8.936, 4.711, 7.413], [2.712, 5.106, 2.213], [10.176, 9.394, 7.276], [4.297, 6.853, 0.591], [3.009, 0.437, 3.891], [9.254, 1.526, 2.102], [9.661, 7.259, 2.161], [10.178, 3.092, 9.713], [2.729, 6.334, 5.693], [7.816, 2.806, 10.455], [6.973, 6.856, 1.113], [4.562, 9.186, 5.804], [6.83, 8.033, 4.301], [9.294, 8.315, 10.058], [1.806, 9.363, 5.323], [2.955, 9.344, 1.691], [6.401, 3.888, 6.818], [0.017, 6.791, 5.898], [3.009, 10.473, 7.581], [1.224, 2.45, 2.806], [5.2, 2.085, 9.137], [1.496, 7.508, 3.424], [5.493, 8.918, 2.195], [2.285, 2.439, 9.426], [7.55, 10.169, 6.293]], "Zn": [[6.147, 2.029, 7.501], [4.557, 4.391, 2.53], [3.92, 3.511, 9.248]]}}, "run_times": ["melt and quench on the learned potential PET-MAD-S 1.6 (with VASP's single points, to correct its pressure), 6 runs (96 to 101 atoms): 1,520 to 3,825 s each on 16 vCPUs (AMD EPYC, Intel Xeon).", "r²SCAN+rVV10 relaxation in VASP, 6 runs (96 to 101 atoms): 496 to 861 s each on 16 vCPUs (AMD EPYC, Intel Xeon).", "r²SCAN response to a field in VASP, 4 runs (96 to 101 atoms): 886 to 2,321 s each on 16 vCPUs (AMD EPYC, Intel Xeon).", "r²SCAN+rVV10 force constants in VASP, 4 runs (96 to 101 atoms): 1,002 to 1,422 s each on 16 vCPUs (AMD EPYC).", "r²SCAN+rVV10 elastic constants in VASP, 6 runs (96 to 101 atoms): 1,277 to 2,505 s each on 16 vCPUs (AMD EPYC, Intel Xeon).", "HSE06 levels in VASP, 4 runs (96 to 101 atoms): 248 to 418 s each on 16 vCPUs (AMD EPYC, Intel Xeon).", "r²SCAN optical spectrum in VASP, 4 runs (96 to 101 atoms): 1,178 to 2,036 s each on 16 vCPUs (AMD EPYC, Intel Xeon)."]}